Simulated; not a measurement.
{"formula": "LaAgMgTe3", "space_group": "P2_1/m", "property": "orbital make-up of the electronic states", "method": {"name": "r²SCAN+rVV10, with Löwdin's projections of the states", "program": "our DFT code", "known_error": "In our tests on 61 crystals, our DFT code and VASP agreed within 0.05 eV on a centre and 1 point on a share nine times in ten, but another choice of orbitals often changes a share by 10 to 60% of itself, and typically moves a centre by 0.1 eV, or by 0.3 for an early metal's d and 0.7 for a metal's p."}, "notes": ["Our DFT code projects the states on free atoms' orbitals, made orthogonal by Löwdin's method, and our own script averages over energy, so counts and shares are approximate.", "A shell's centre is the mean energy of the middle 80% of its filled states, over all its element's atoms, and its marks are the means around their 10% and 90% points. Its count includes its share of the bonds, so a formally empty shell has one too.", "Energies are from the valence-band top, and states are counted down to −12 eV, or −17 for La 5d, Te 5s and Te 5p. A shell may have gaps between its marks, so its centre is a mean and needn't be a level. Weight in a distant band can pull a mark far out, and the centre too.", "The shares of the highest filled and the lowest empty state are means over any states that are degenerate with them. Those within 0.3 eV can differ, since a flatter band nearby can outweigh that state.", "The rest of the states lies in shells that aren't named, such as most elements' outer s, or in no orbital, as between the atoms. Most metals' empty p shells aren't projected on, so their neighbours' counts and shares take in part of that weight.", "The d shell of La is wide enough to take in part of the neighbours' states, so its weight in the filled states can be too high.", "The f shell of La is empty in the free atom, so its count is mixed in from other states, and its weight in the filled states depends much on the projection.", "These states are calculated without spin–orbit coupling, which would split Te 5p.", "The remaining notes are on the crystal's structure and ground state.", "r²SCAN+rVV10 puts Cu's and Ag's filled d levels too high, so such a compound's gap is typically 0.6 to 1.1 eV too narrow, and can close.", "With spin–orbit coupling a gap in r²SCAN+rVV10 is usually too narrow, so it needn't be nearer the real one than the gap without."], "structure": {"cell": {"a": 8.471, "b": 4.33, "c": 9.652, "beta": 103.38}, "sites": [["Ag", "2e", 0.0807, 0.25, 0.0793], ["La", "2e", 0.1935, 0.25, 0.749], ["Mg", "2e", 0.6661, 0.25, 0.6583], ["Te", "2e", 0.0952, 0.25, 0.3721], ["Te", "2e", 0.5727, 0.25, 0.3503], ["Te", "2e", 0.726, 0.25, 0.9812]], "relaxed_in": "r²SCAN+rVV10", "starting_structure": "a calculated one from the Alexandria database"}, "values": {"filled_shells": {"Ag 4d": {"electrons_per_atom": 9.9, "centre_eV": -4.47, "lower_mark_eV": -5.2, "upper_mark_eV": -2.8}, "La 5d": {"electrons_per_atom": 1.9, "centre_eV": null, "lower_mark_eV": null, "upper_mark_eV": -0.9}, "La 4f": {"electrons_per_atom": 0.2, "centre_eV": -1.44, "lower_mark_eV": -4.4, "upper_mark_eV": -0.5}, "Te 5s": {"electrons_per_atom": 1.8, "centre_eV": -10.79, "lower_mark_eV": -11.3, "upper_mark_eV": -8.7}, "Te 5p": {"electrons_per_atom": 4.8, "centre_eV": -2.26, "lower_mark_eV": -4.4, "upper_mark_eV": -0.8}}, "shares_within_0.3_eV_of_the_valence_band_top_percent": {"Te 5p": 80, "Ag 4d": 7, "La 5d": 7, "La 4f": 3, "Te 5s": 1, "the rest": 3}, "shares_within_0.3_eV_of_the_conduction_band_bottom_percent": {"La 5d": 57, "Te 5p": 14, "La 4f": 2, "Te 5s": 2, "Ag 4d": 1, "the rest": 23}, "shares_of_the_highest_filled_state_percent": {"Te 5p": 80, "Ag 4d": 9, "La 5d": 6, "La 4f": 3, "the rest": 2}, "shares_of_the_lowest_empty_state_percent": {"La 5d": 60, "Te 5p": 11, "Te 5s": 2, "Ag 4d": 1, "the rest": 26}}, "ground_state": {"method": "r²SCAN+rVV10", "program": "our DFT code", "energy_above_hull_meV_per_atom": 30, "magnetic_order": "none"}, "notes_on_the_results": {"notes": ["Part of La 5d lies far down, among the s bands, which pull its lower mark down to −9.1 eV, and can pull its centre too, which comes out at −2.84 eV, so neither is given as a value."]}, "run_times": {"this_property": ["Our DFT code, r²SCAN+rVV10 single point with density of states (12 atoms, 84 k-points, 546-point k-mesh for the density of states): 37 s on 16 vCPUs (AMD EPYC)."]}}